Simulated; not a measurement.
{"formula": "ScAsO4", "space_group": "Cmcm", "property": "relaxed structure and formation energy", "method": {"name": "r²SCAN", "program": "dft", "known_error": "On oxides and halides in our tests, it missed measured formation enthalpies by 0.07 eV per atom and volumes by 1% on average. Its competing phases and elements may have used any of our builds. Put on one zero, their energies agreed within 0.13 meV per atom in nine of ten, but about one magnetic run in fifty ended in another state."}, "notes": ["A learned potential took the relaxation's first steps, and DFT finished it. No distortion of lower symmetry was looked for, except any that an order of spins or orbitals brings, so the crystal may be unstable against one.", "The hull is built from a list of measured and predicted phases of these elements, in the same method. Most of those were relaxed by a learned potential and then loosely by DFT, which in a few left the potential's cell as it was.", "In our tests the cohesive energies of 22 transition metals missed by 0.4 eV per atom on average, and a compound carries its elements' errors in proportion.", "A label such as O1 counts that element's sites, in the structure's order.", "The formation energy is relative to hcp Sc (ferromagnetic in r²SCAN, unlike the real metal; the moments lower that metal by about 40 meV per Sc atom), black As (not its usual form) and O₂ molecules.", "The gap in r²SCAN is typically 20 to 30% too narrow, by our tests."], "values": {"formation_energy_eV_per_atom": -2.433, "energy_above_hull_meV_per_atom": 38, "cohesive_energy_eV_per_atom": 5.48, "band_gap_eV": 3.62, "gap_is_direct": false, "least_direct_gap_eV": 3.81, "density_g_per_cm3": 3.99, "volume_Å3_per_atom": 12.75, "magnetic_order": "none", "dimensions_of_bonding": 3, "is_polar": false, "nearest_neighbours_Å": {"As–O": 1.66, "Sc–O": 2.03}, "neighbours": {"Sc": "6 O (2 at 2.03 and 4 at 2.17 Å) [ScO₆ octahedron, angles 78 to 102°]", "As": "4 O (2 at 1.66 and 2 at 1.72 Å) [AsO₄ tetrahedron]", "O1": "1 As at 1.66 Å and 1 Sc at 2.03 Å (As–O–Sc 131°)", "O2": "1 As at 1.72 Å and 2 Sc at 2.17 Å"}, "shortest_distances_of_other_pairs_Å": {"Sc–Sc": 3.34}, "lowest_mixture_of_other_formulas": [{"formula": "Sc3AsO7", "space_group": "C222_1", "share_of_atoms": 0.611, "formation_energy_eV_per_atom": -3.083, "structure_is_from": "Alexandria"}, {"formula": "As2O5", "space_group": "P2_12_12_1", "share_of_atoms": 0.389, "formation_energy_eV_per_atom": -1.209, "structure_is_from": "the Materials Project"}], "energy_above_that_mixture_meV_per_atom": -78}, "structure": {"cell": {"a": 5.533, "b": 8.27, "c": 6.686}, "sites": [["Sc", "4a", 0, 0, 0], ["As", "4c", 0, 0.3527, 0.25], ["O", "8f", 0, 0.2437, 0.0415], ["O", "8g", 0.248, 0.9737, 0.25]], "relaxed_in": "r²SCAN", "before_relaxation": {"source": "a calculated one from the Alexandria database", "space_group": "Cmcm", "cell": {"a": 5.592, "b": 8.434, "c": 6.784}, "sites": [["Sc", "4a", 0, 0, 0], ["As", "4c", 0, 0.3501, 0.25], ["O", "8f", 0, 0.2404, 0.0413], ["O", "8g", 0.2468, 0.972, 0.25]]}}, "notes_on_the_results": {"notes": ["Through its 6 O, Sc shares edges with 2 Sc, and corners with 6 As. Through its 4 O, As shares corners with 6 Sc.", "The crystal lies 38 meV per atom above another structure of this formula, one from the Materials Project in space group I4_1/amd. That structure has a formation energy of −2.471 eV per atom and 11.5 Å³ per atom, and is listed with 12 atoms in its primitive cell. On its own mesh of k-points, that structure's gap is 4.7 eV in r²SCAN. The Materials Project or the COD lists a sample in that space group.", "No moments survive from a start with parallel spins.", "The band gap is indirect, from Γ to the zone-boundary point k = (0, 1, 0). The least direct gap lies at the zone-boundary point k = (0, 1, 0). Here k is in the reciprocal axes of the conventional cell."]}, "run_times": {"relaxation_and_ground_state": ["The learned potential PET-MAD, first guess at the structure, which DFT may not use (12 atoms): 15 s on 4 vCPUs (AMD EPYC).", "r²SCAN single point, 2 runs (12 atoms): 8 s (60 k-points, spin-polarised) and 12 s (240 k-points) on 4 vCPUs (AMD EPYC).", "r²SCAN relaxation (12 atoms, 60 k-points, 5 steps): 10 s on 4 vCPUs (AMD EPYC).", "r²SCAN single point with band energies, 2 runs (12 atoms, 60 k-points): 6 s (bands at 8 k-points) and 14 s (bands at 91 k-points) on 4 vCPUs (AMD EPYC).", "Together these used 4.3 vCPU-minutes."]}}